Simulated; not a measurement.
{"formula": "MgCdTe2", "space_group": "I-42d", "property": "infrared spectrum", "method": {"name": "r²SCAN+rVV10, from the harmonic vibrations at Γ and the Born charges, with the response to a field in r²SCAN", "program": "dft", "known_error": "In our tests of r²SCAN on 200 measured infrared and Raman lines of 41 crystals, half of the frequencies were within 1.6% and nine in ten within 7%, soft ones worst, but no intensity was compared with a measurement."}, "notes": ["By symmetry, the optical modes are A1 + 3B1, seen in Raman spectra alone; 3B2 + 6E, seen in both Raman and infrared spectra; and 2A2, seen in neither.", "Only a few kinds of bond are examined in naming a mode's motion, so it may also stretch others.", "The lines are at their harmonic, transverse frequencies. Stability away from Γ wasn't calculated. Intensities are areas, averaged over directions and for a mole of the formula as it's written. A relative one has the largest as 100, and is null where symmetry forbids the line. Brackets give the direction of the field that is absorbed. Only the main shares of the kinetic energy are given.", "The values leave out spin–orbit coupling.", "The remaining notes are on the crystal's structure and ground state.", "The gap in r²SCAN+rVV10 is typically 20 to 30% too narrow, by our tests.", "With spin–orbit coupling a gap in r²SCAN+rVV10 is usually too narrow, so it needn't be nearer the real one than the gap without."], "structure": {"cell": {"a": 6.471, "c": 12.977}, "sites": [["Mg", "4a", 0, 0, 0], ["Cd", "4b", 0, 0, 0.5], ["Te", "8d", 0.2441, 0.25, 0.125]], "relaxed_in": "r²SCAN+rVV10", "starting_structure": "a calculated one from the Materials Project"}, "values": {"infrared_active_lines": 9, "strongest_line_cm-1": 249, "its_intensity_km_per_mol": 360, "total_intensity_km_per_mol": 758, "highest_polar_longitudinal_frequency_cm-1": 273, "lines": [{"frequency_cm-1": 40, "symmetry": "E (⊥ c)", "relative_intensity": 0, "raman_active": true, "kinetic_energy": "Cd 49%, Te 48%"}, {"frequency_cm-1": 54, "symmetry": "B1", "relative_intensity": null, "raman_active": true, "kinetic_energy": "Cd 47%, Te 46%"}, {"frequency_cm-1": 55, "symmetry": "B2 (∥ c)", "relative_intensity": 0, "raman_active": true, "kinetic_energy": "Te 58%, Cd 31%"}, {"frequency_cm-1": 64, "symmetry": "E (⊥ c)", "relative_intensity": 0, "raman_active": true, "kinetic_energy": "Te 73%, Cd 16%"}, {"frequency_cm-1": 119, "symmetry": "A2", "relative_intensity": null, "raman_active": false, "kinetic_energy": "Te 100%"}, {"frequency_cm-1": 119, "symmetry": "A1", "relative_intensity": null, "raman_active": true, "kinetic_energy": "Te 100%"}, {"frequency_cm-1": 127, "symmetry": "A2", "relative_intensity": null, "raman_active": false, "kinetic_energy": "Te 100%"}, {"frequency_cm-1": 134, "symmetry": "E (⊥ c)", "relative_intensity": 24, "raman_active": true, "kinetic_energy": "Cd 65%, Te 34%", "motion": "stretches Cd–Te"}, {"frequency_cm-1": 144, "symmetry": "B1", "relative_intensity": null, "raman_active": true, "kinetic_energy": "Cd 52%, Te 48%", "motion": "stretches Cd–Te"}, {"frequency_cm-1": 145, "symmetry": "E (⊥ c)", "relative_intensity": 11, "raman_active": true, "kinetic_energy": "Te 58%, Cd 42%", "motion": "stretches Cd–Te"}, {"frequency_cm-1": 145, "symmetry": "B2 (∥ c)", "relative_intensity": 19, "raman_active": true, "kinetic_energy": "Te 59%, Cd 40%", "motion": "stretches Cd–Te"}, {"frequency_cm-1": 242, "symmetry": "E (⊥ c)", "relative_intensity": 6, "raman_active": true, "kinetic_energy": "Mg 86%", "motion": "stretches Mg–Te"}, {"frequency_cm-1": 246, "symmetry": "B2 (∥ c)", "relative_intensity": 48, "raman_active": true, "kinetic_energy": "Mg 82%, Te 18%", "motion": "stretches Mg–Te"}, {"frequency_cm-1": 249, "symmetry": "E (⊥ c)", "relative_intensity": 100, "raman_active": true, "kinetic_energy": "Mg 91%", "motion": "stretches Mg–Te"}, {"frequency_cm-1": 263, "symmetry": "B1", "relative_intensity": null, "raman_active": true, "kinetic_energy": "Mg 93%", "motion": "stretches Mg–Te"}]}, "ground_state": {"method": "r²SCAN+rVV10", "program": "dft", "energy_above_hull_meV_per_atom": 3, "magnetic_order": "none"}, "notes_on_the_results": {"notes": ["The Born charges, as means over directions and each element's atoms, are 1.92 for Mg, 2.15 for Cd and −2.04 for Te."]}, "run_times": {"this_property": ["r²SCAN+rVV10 finite-difference Γ-point phonons with their ground state (8 atoms, 75 k-points): 41 s on 16 vCPUs (AMD EPYC).", "r²SCAN DFPT permittivity and Born charges with their ground state (8 atoms, 75 k-points, further k-points of its own for the field's response): 31 s on 16 vCPUs (AMD EPYC).", "Together these used 19 vCPU-minutes."]}}